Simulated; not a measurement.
{"formula": "Hf2Co", "space_group": "C2/m", "property": "optical response and colour of a metal", "method": {"name": "r²SCAN", "program": "dft", "known_error": "In our tests on 21 metals, its reflectance near 633 nm missed the measured one by 4 percentage points in the median, but by 19 to 28 in copper, TiN and AuAl₂, and in an earlier test by 38 in VN."}, "notes": ["The spectrum is that of independent particles, without local fields or spin–orbit coupling. The free electrons' damping isn't calculated, but taken as 0.1 eV. The transitions between bands are smeared by 0.1 eV, and their lifetimes, which would smooth peaks and dips, are left out.", "A reflectance is a flat surface's at normal incidence, and the colour is that of its mirror reflection in daylight. They and ε are means over polarisations. The film is free-standing and has that mean ε, and the sunlight is AM1.5G. The sphere is far smaller than the wavelength, and a value for a range is a mean over photon energy.", "The lowest plasmon is taken as the first energy at which ε₁ rises through zero with an ε₂ under 2, or under 5 if that zero is sharp. The strongest peak of energy loss can lie far higher. Over 8 eV ε₁ often grazes zero, so the plasmon can be many eV wide, and another zero could have counted. Its energy hasn't been tested against measurement.", "The remaining notes are on the crystal's structure and ground state.", "r²SCAN puts the magnetic metals Cr, Fe and Co too low in energy beside many of their compounds, so one that has been made can seem unstable, most of all where that element is among its competing phases."], "structure": {"cell": {"a": 11.076, "b": 3.29, "c": 7.285, "beta": 125.49}, "sites": [["Hf", "4i", 0.0934, 0, 0.3812], ["Hf", "4i", 0.3378, 0, 0.9284], ["Co", "4i", 0.365, 0, 0.3169]], "relaxed_in": "r²SCAN", "starting_structure": "a calculated one from the Alexandria database"}, "values": {"unscreened_plasma_energy_of_free_electrons_eV": 3.12, "least_unscreened_plasma_energy_over_polarisations_eV": 2.31, "polarisation_of_plasmon_and_onset": "in the direction in which the crystal conducts best", "lowest_plasmon_eV": 16.87, "interband_onset_eV": null, "reflectance_percent": {"450 nm": 52, "550 nm": 57, "633 nm": 56, "650 nm": 56}, "permittivity_at_633_nm": {"ε1": 2.3, "ε2": 24}, "interband_ε2": {"0.5 eV": 84, "0.75 eV": 47, "1 eV": 37, "1.25 eV": 33, "1.5 eV": 31, "2 eV": 24, "3 eV": 18, "5 eV": 8.5}, "colour_CIELAB": {"L*": 80, "a*": -1, "b*": 4, "C*": 4}, "sunlight_absorbed_by_an_opaque_piece_percent": 41, "daylight_through_a_10_nm_film_percent": 19, "width_of_hyperbolic_range_eV": 0.0, "absorption_of_a_small_sphere_in_water_um2_per_um3": {"400 to 700 nm": 13, "700 to 1350 nm": 4.4}, "mean_interband_ε2_from_800_to_2500_nm": 43}, "ground_state": {"method": "r²SCAN", "program": "dft", "energy_above_hull_meV_per_atom": 86, "magnetic_order": "none"}, "notes_on_the_results": {"notes": ["The free electrons' plasma energy is 3.12 eV (4.1 along b, 2.7 perpendicular to the ab plane and 2.3 along a). The plasmon is given for light polarised in the direction in which the crystal conducts best. That polarisation's ε₁ first rises through zero at 1.24 eV, but with an ε₂ of 32 that is too damped to count as a plasmon. The lowest zero that is sharp, or has little loss, is the plasmon at 16.87 eV.", "For light polarised in the direction in which the crystal conducts best, the ε₂ of the transitions between bands is already over 1 at 0.3 eV, the lowest energy that is looked at, so no onset is given. A clear window, in which it stays under 1 just above the plasmon, is looked for only where the plasmon lies under 5 eV.", "At 633 nm, by axis, ε is −1.7 + 22i along b, 2.4 + 26i at 53° from a and 6.3 + 25i at 17° from c. Depending on the polarisation, the reflectance runs from 54 to 57%, a contrast of 3 points.", "The absorption of a small sphere of it in water has no strong, clear peak between 0.5 and 5 eV, but rises to 62 μm² per μm³ by 5 eV. The sphere's plasmon needs ε₁ near −3.5 and a small ε₂.", "From 0.3 eV, the lowest energy that is looked at, to 1.24 eV, ε₁ is negative for one polarisation and positive for another, and that is the widest of several such stretches. But to count as hyperbolic it has to be larger in size than ε₂ in both, and no such range is 0.05 eV wide. Within that stretch it comes nearest at 0.81 eV, where ε is −23 + 51i along b and 16 + 42i at 21° from a.", "The remaining notes are on the crystal's structure and ground state.", "Another structure of this formula, one built by analogy in space group I4/mcm, lies 15 meV per atom below the crystal."]}, "run_times": {"this_property": ["r²SCAN single point with independent-particle optics (6 atoms, 648 k-points, 134 bands, k·p interpolation between the k-points): 1.7 min on 4 vCPUs (AMD EPYC)."]}}